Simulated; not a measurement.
{"formula": "AgMg2GaS4", "space_group": "I-42m", "property": "point defect", "of": {"defect": "Al on Mg's site"}, "method": {"name": "r²SCAN supercell at one k-point, searched from several starting structures in PBEsol, corrected for its size, and set against HSE06's band edges", "program": "VASP 6.6.1, with our DFT code for the band edges and the permittivity, and pydefect 0.10.1 for the correction", "known_error": "Twenty donors' levels were 0.15 eV from measured ones on average, but the seven deeper than 0.1 eV were 0.4 off and the worst 1.4; formation energies were 0.5 eV off for Schottky and Frenkel pairs, nearly all in halides, and a like calculation of neutral oxygen vacancies was 0.8 eV off."}, "notes": ["Charges from +1 to −1 were calculated, in a supercell of 48 atoms whose images lie 10.5 Å apart. There, at one mean-value k-point, away from Γ, VASP relaxed ten defect structures with PBEsol, and then, with r²SCAN, the best at each charge that the defect held. A relaxation stops, often at its first step in the second functional, once it is predicted to gain under 4 meV more in the first or 8 meV in the second, and that gain is counted. One that runs out of steps may have up to 50 meV left. The size correction (after Kumagai and Oba) uses a static permittivity of 7.3.", "The remaining notes are on the crystal's structure and ground state.", "r²SCAN puts Cu's and Ag's filled d levels too high, so such a compound's gap is typically 0.6 to 1.1 eV too narrow, and can close."], "caution": "Some of these results are doubtful; see the notes after them.", "structure": {"cell": {"a": 5.737, "c": 10.749}, "sites": [["Ag", "2a", 0, 0, 0], ["Mg", "4d", 0, 0.5, 0.25], ["Ga", "2b", 0, 0, 0.5], ["S", "8i", 0.2285, 0.2285, 0.3763]], "relaxed_in": "r²SCAN", "starting_structure": "a calculated one from the Alexandria database"}, "values": {"host_band_gap_eV": 3.27, "stable_charges": [1, 0], "further_charges_may_be_stable": true, "transition_levels": [{"charges": "+1/0", "above_valence_band_eV": null, "below_conduction_band_eV": null}], "formation_energy_with_fermi_level_at_valence_band_top_eV": {"+1": -1.45, "0": null, "-1": 5.48}, "formation_energy_with_fermi_level_in_mid_gap_eV": 0.19, "growth_for_these_energies": {"favours_the_defect": "most", "chemical_potentials_from_elements_at_0_K_eV": {"Al": -1.96, "Mg": -2.51}, "in_equilibrium_with": ["the phases into which the crystal would decompose, in its place", "elemental Ag", "solid MgS from the Materials Project", "solid AgGaS₂ from the Materials Project", "solid AgAlS₂ from the Materials Project", "solid MgGa₂S₄ from the Materials Project"]}, "unpaired_electrons": {"+1": 0, "0": 1}}, "ground_state": {"method": "r²SCAN", "program": "our DFT code", "energy_above_hull_meV_per_atom": 12, "magnetic_order": "none"}, "notes_on_the_results": {"notes": ["Aligned by the mean electrostatic potential, HSE06's valence-band top lies 0.54 eV below r²SCAN's, and its conduction-band bottom 0.13 eV above r²SCAN's, whose gap is 2.60 eV with the supercell's settings. Unless it is said below, a deep level stays put while those edges move, so its depth changes by that edge's shift.", "It isn't known whether the defect can turn negative.", "At a charge of +1, it has 4 S at 2.29 Å, where Mg had 4 S at 2.45 Å. At a charge of 0 the defect has the localised electron. 42% of its orbital is on one Ga, with 44% in all on four S nearby. The Ga's 4 bonds to S, of 2.27 to 2.36 Å, lengthen by between 0.13 and 0.23 Å.", "At a charge of −1 it or the atoms near it can rearrange, but the best such structure that was found misses being stable by 0.68 eV where it comes nearest: it has 3 S at 2.37 Å and 1 Ag at 2.52 Å, where Mg had 4 S at 2.45 Å (of which 1 S is now 3.39 Å away), and lies 1.2 Å off the site.", "These energies put the crystal 12 meV per atom above its competing phases of other formulas, which is within the functional's error, so it is taken as level with them, which narrows the chemical potentials' range or fixes them.", "The following capture's numbers are only for information, and aren't settled, since the energy of one of its two charges isn't. At a charge of 0 the defect can capture a hole from the valence-band top, which frees 2.98 eV. The atoms then move, by 3.5 amu^½ Å in mass-weighted distance, and give 0.78 eV to phonons, so the emission peaks at 2.20 eV. Of that relaxation, 0.12 eV is the correction for the cell's size, mostly for the ions' polarisation beyond it. The motion and its forces are only those within the cell. By the forces that set off that motion, the phonons' mean energy is 34 meV, and so the Huang–Rhys factor is 23. That makes the band 0.38 eV wide at half its height in the cold, and 0.50 eV at 300 K. The two states' parabolas cross 1.6 eV up, which is the classical barrier to capture without light. Any error in HSE06's gap passes into these energies.", "At a charge of 0 the electron is loosely trapped. In our tests such ones came out up to 1.1 eV deeper than in HSE06, so that charge's energy and levels aren't settled.", "These numbers aren't settled, and are only for information. With the Fermi level at the valence-band top, the formation energy came out at 1.53 eV at a charge of 0. A localised carrier's energy is from an orbital of the distorted cell without it, and moves with its band edge from r²SCAN to HSE06. Counted from the valence-band top, the runs put the level (+1/0) at 2.98 eV.", "With the Fermi level less than 1.45 eV above the valence-band top its energy is below zero, so it would form until it had pushed the Fermi level back.", "Only the nearest neighbours are listed, so longer bonds may be left out. HSE06 often makes so wide a gap too narrow, by a few tenths of an eV or, in the widest, by over 2 eV, so levels may lie further from one edge or both than is given, and one just inside the true gap may be missed. The edges' error also passes into the formation energies of charged states, and of those with a shallow or localised carrier."]}, "run_times": {"this_property": ["Our DFT code, r²SCAN single point (8 atoms, 75 k-points): 8 s on 4 vCPUs (Intel Xeon Platinum 8488C).", "Our DFT code, HSE06 single point with band energies (8 atoms, 75 k-points, bands at 1 k-point): 30 s on 16 vCPUs (AMD EPYC).", "Our DFT code, r²SCAN single point with band energies (8 atoms, 5×5×5 k-mesh, bands at 4 k-points): 5 s on 4 vCPUs (Intel Xeon 6975P-C).", "Our DFT code, r²SCAN DFPT Γ-point phonons, permittivity and Born charges with their ground state (8 atoms, 5×5×5 k-mesh, further k-points of its own for the field's response): 43 s on 4 vCPUs (AMD EPYC 9R45).", "pydefect, finite-size charge corrections, 13 runs: 2 to 4 s each on 4 vCPUs, summing to 36 s.", "Its runs, timed or not, include those on the perfect crystal, and any on an element, but not those behind its hull of competing phases."]}}